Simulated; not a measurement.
{"formula": "CaCePt4", "space_group": "F-43m", "property": "orbital make-up of the electronic states", "method": {"name": "r²SCAN, with Löwdin's projections of the states", "program": "our DFT code", "known_error": "In our tests on 61 crystals, our DFT code and VASP agreed within 0.05 eV on a centre and 1 point on a share nine times in ten, but another choice of orbitals often changes a share by 10 to 60% of itself, and typically moves a centre by 0.1 eV, or by 0.3 for an early metal's d and 0.7 for a metal's p."}, "notes": ["Our DFT code projects the states on free atoms' orbitals, made orthogonal by Löwdin's method, and our own script averages over energy, so counts and shares are approximate.", "A shell's centre is the mean energy of the middle 80% of its filled states, over all its element's atoms, and its marks are the means around their 10% and 90% points. Its count includes its share of the bonds, so a formally empty shell has one too.", "Energies are from the Fermi level, and states are counted down to −12 eV, or −17 for Ce 5d. A shell may have gaps between its marks, so its centre is a mean and needn't be a level. Weight in a distant band can pull a mark far out, and the centre too.", "Densities of states are of both spins, and are converged to about 5%, except beside narrow peaks and in dips. Those at the Fermi level are averaged over about 0.1 eV, so beside a steep edge they take in its tail.", "The rest of the states lies in shells that aren't named, such as most elements' outer s, or in no orbital, as between the atoms. Most metals' empty p shells aren't projected on, so their neighbours' counts and shares take in part of that weight.", "The empty d shell of Ca is projected on for the shares, and not for the counts.", "The d shells of Ca and Ce are wide enough to take in part of the neighbours' states, so their weight in the filled states and at the Fermi level can be too high.", "These states are calculated without spin–orbit coupling, which would split Ce 4f and Pt 5d.", "The remaining notes are on the crystal's structure and ground state.", "r²SCAN leaves the 4f electron of trivalent Ce at the Fermi level, which can make an insulator a metal. A partly filled 4f shell has several states in r²SCAN, and a calculation can end in one that is up to 0.1 eV per atom above the lowest.", "r²SCAN can give a metal moments that are too large, or that the real one lacks, and can choose the wrong order."], "caution": "The crystal's structure or ground state is in some doubt; see the notes after the results.", "structure": {"cell": {"a": 7.709}, "sites": [["Ca", "4a", 0, 0, 0], ["Ce", "4c", 0.25, 0.25, 0.25], ["Pt", "16e", 0.6254, 0.6254, 0.6254]], "relaxed_in": "r²SCAN", "starting_structure": "a calculated one from the Alexandria database"}, "values": {"filled_shells": {"Ce 5d": {"electrons_per_atom": 2.4, "centre_eV": -3.14, "lower_mark_eV": -5.7, "upper_mark_eV": -0.3}, "Ce 4f": {"electrons_per_atom": 1.2, "centre_eV": -0.38, "lower_mark_eV": -2.7, "upper_mark_eV": 0.0}, "Pt 5d": {"electrons_per_atom": 9.0, "centre_eV": -3.43, "lower_mark_eV": -5.4, "upper_mark_eV": -1.4}}, "states_at_the_fermi_level_per_eV_per_atom": 1.04, "mean_states_per_eV_per_atom_in_ranges_from_the_fermi_level": {"−1.5 to 0 eV": 0.67, "−0.3 to 0 eV": 1.29, "0 to 0.3 eV": 0.52, "0 to 1.5 eV": 0.93}, "shares_at_the_fermi_level_percent": {"Ce 4f": 32, "Pt 5d": 32, "Ce 5d": 12, "Ca 3d": 4, "the rest": 21}, "states_at_the_fermi_level_per_eV_per_atom_of_its_element": {"Ca 3d": 0.22, "Ce 5d": 0.72, "Ce 4f": 2.02, "Pt 5d": 0.49}}, "ground_state": {"method": "r²SCAN", "program": "our DFT code", "energy_above_hull_meV_per_atom": 0, "magnetic_order": "antiferromagnetic", "kind_of_order_is_decided_in_this_method": false}, "notes_on_the_results": {"notes": ["Within 1.5 eV of the Fermi level the density of states, per eV and atom and averaged over about 0.1 eV, is highest (2.03) at +0.90 eV. It stays above half of that from +0.68 to +1.13 eV. Within 1.5 eV of the Fermi level it is lowest (0.21) at +0.35 eV.", "The remaining notes are on the crystal's structure and ground state.", "The magnetic order is undecided, since the states that were compared may fill their orbitals differently."]}, "run_times": {"this_property": ["Our DFT code, r²SCAN single point with density of states, 4 runs (12 atoms, 1,296-point k-mesh for the density of states, spin-polarised): from 85 s (245 k-points) to 6.4 min (700 k-points) on 16 vCPUs, summing to 16 min.", "Of these, the runs added for the analysis of the shells (methods run: r²SCAN) used 2.1 vCPU-hours.", "Of these, the runs added for the analysis of the Fermi level (methods run: r²SCAN) used 2.1 vCPU-hours.", "A calculation may also rest on runs that weren't added for it."]}}